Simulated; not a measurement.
{"property": "adsorption energy", "adsorbate": "C2H4", "adsorbate_name": "ethylene", "adsorbate_formula": "C2H4", "surface": "bare anatase TiO₂(101)", "series": ["Adsorption of the C2 hydrocarbons on bare anatase TiO₂(101), changing the order of the C–C bond", "Adsorption of C2H4 on bare oxides, changing the oxide"], "definition": "The energy of the slab with one adsorbate, less those of the relaxed clean slab and the free adsorbate, so that a negative one means binding. It has no zero-point, thermal or spin–orbit term.", "method": "Plane-wave PAW DFT, with a dipole correction and Gaussian smearing of 0.01 eV, extrapolated to none. r²SCAN+rVV10 relaxed the slabs at a cutoff of 570 eV with the Γ point. rev-vdW-DF2, RPBE-D3, HSE06-D3 and ωB97M-V are self-consistent single points on those structures, at 510 eV (570 for ωB97M-V). D3 is the dftd3 library's, with zero damping for RPBE and Becke–Johnson damping for HSE06. The free adsorbate is in a box, at Γ. The DFT code's cutoffs are the middle of a smooth edge, and its single points have its search for lower electronic states. The slab's runs have no spin, and that with the adsorbate was tested for a magnetic state.", "slab": "The slab was cut from the bulk crystal, with 4 corrugated layers, of which the lowest is held. Its back is bare and relaxed. Its cell has 96 O and 48 Ti, and one adsorbate on one side, which is 0.86 per nm².", "search": "The learned potential PET-MAD with D3 proposed poses from 80 starts and 48 further moves. DFT took a few steps in 10 trials, and went on to relax 4. The search was for the whole molecule, and didn't look for its reactions, whose products may lie much lower. Starts were put in contact, so a barrier may lie between the gas and a structure here.", "known_errors": "Against 25 measured energies of small molecules on bare MgO, TiO₂ and ZnO, r²SCAN+rVV10 passed our check. It missed them by 0.12 eV on average (20% of their mean), always binding too strongly, and changes between like cases by 0.08 eV (23%). The other methods' errors in the energies were 9% in rev-vdW-DF2, 17% in RPBE-D3, 24% in HSE06-D3 and 19% in ωB97M-V. In 76 adsorptions of molecules on silicon and, less often, its oxide and nitride, mostly weak ones, the mean differences from our values corrected to CCSD(T) were 8% (0.05 eV) for r²SCAN+rVV10, 10% for rev-vdW-DF2, 12% for ωB97M-V, 15% for RPBE-D3 and 17% for HSE06-D3. In 70 random cases, two searches that were at least as thorough as this one differed by over 0.05 eV in five (by up to 1.2 eV, or about 50%), and in a sixth only one of them found a minimum with the molecule whole. So a lower structure is missed in a few per cent or more. In 25 cases, 1.3 to 2 times the area moved the energy by 0.02 eV on average (1%), and 0.19 at most. In 27 cases on nine crystalline faces, a slab half as thick again moved it by 0.01 eV on average (1%) and 0.08 at most, but on rutile TiO₂(110) the thickness moved it by up to 0.3 eV (12%).", "adsorption_energy_eV": {"r²SCAN+rVV10": -0.58, "rev-vdW-DF2": -0.46, "RPBE-D3": -0.52, "HSE06-D3": -0.63, "ωB97M-V": -0.59}, "agreement": "The 5 functionals agree on the sign. They span 0.17 eV, or 29% of r²SCAN+rVV10's value.", "log10_of_the_desorption_rate_per_s": {"about": "Only an estimate, which takes the binding energy for the barrier. Its prefactor of 1e15 per second is assumed, and could be off by two or three powers of ten. Each 0.1 eV of error in the energy is about another, and r²SCAN+rVV10 mostly binds too strongly, so the true rate is probably higher, and may lie outside the range. A reaction may come first.", "150 °C": {"r²SCAN+rVV10": 8, "range_over_the_functionals": [7, 10]}, "300 °C": {"r²SCAN+rVV10": 10, "range_over_the_functionals": [9, 11]}}, "in_r²SCAN+rVV10": {"geometry": {"about": "A bond here is a distance within 0.4 Å of the sum of two covalent radii, or 0.3 Å with H, and a partial one within about 0.7 Å.", "binding": "Its C is near enough to the surface's Ti for a long or partial bond.", "bonds_to_the_surface": {"adsorbate C (which had bonds to 1 C and 2 H) to surface Ti (which had bonds to 5 O)": {"ang": [2.87], "bond_index_ICOBI": [0.08]}}, "height_of_its_lowest_C_over_the_outermost_O_ang": 1.88, "its_most_changed_bonds_free_and_adsorbed_ang": {"C–C": [[1.325, 1.333]], "C–H": [[1.083, 1.084], [1.083, 1.084], [1.084, 1.084], [1.084, 1.084]]}, "angles_free_and_adsorbed_deg": {"at its bonded C": [[116.7, 121.7, 121.7], [117.5, 121.1, 121.3]]}, "largest_move_in_the_slab_but_for_H_ang": {"Ti": 0.09}, "shortest_distance_to_its_periodic_images_ang": 8.42}, "parts_of_the_energy_eV": {"straining_the_slab": 0.08, "straining_the_adsorbate": 0.0, "joining_the_two_in_those_shapes": -0.66}, "rVV10's_term_within_the_whole_eV": -0.2, "bader_charges_e": {"net_on_the_adsorbate's_atoms": 0.05, "at_its_closest_bonds_before_and_after": {"adsorbate C (which had bonds to 1 C and 2 H)": [-0.03, -0.08], "surface Ti (which had bonds to 5 O)": [2.29, 2.3]}}, "dipole_of_the_free_adsorbate_debye": 0.0, "shift_of_the_vacuum_level_on_adsorption_eV": -0.3, "vibrations": {"about": "Harmonic and unscaled. The slab is fixed. Modes against the surface are rough, and those under 100 cm⁻¹ aren't listed.", "free_per_cm": [3224, 3194, 3133, 3119, 1683, 1470, 1380, 1245, 1078, 973, 967, 831], "adsorbed_per_cm": [3229, 3203, 3126, 3119, 1657, 1469, 1379, 1255, 1094, 1028, 1008, 845, 354, 200, 149, 106], "change_of_zero_point_energy_on_adsorption_eV": 0.07}, "other_relaxed_structures": [{"binding": "Its C is near enough to the surface's Ti for a long or partial bond.", "closest_bonds": ["adsorbate C (which had bonds to 1 C and 2 H) to surface Ti (which had bonds to 5 O), 2.87 Å"], "energy_from_the_same_zero_eV": -0.55}], "structure": {"about": "In Å, from the slab's nearest atom, with z along the outward normal.", "cell_ang": [[11.325, 0.0, 0.0], [0.0, 10.247, 0.0], [0.0, 0.0, 34.0]], "adsorbate": ["C 2.57 2.67 1.90", "C 1.24 2.65 1.89", "H 3.14 1.75 1.76", "H 3.13 3.58 2.05", "H 0.66 3.56 2.04", "H 0.68 1.73 1.75"], "nearest_atoms_of_the_slab": ["O 0.00 0.00 0.00", "O 3.78 0.00 0.00", "O 1.89 5.14 0.05", "O 3.80 3.02 -0.68", "O -0.02 3.01 -0.68", "Ti 1.89 3.50 -0.77", "Ti 0.00 1.17 -1.43", "Ti 3.78 1.17 -1.43", "O 1.89 1.56 -1.40", "O 5.66 5.11 0.01", "O -1.88 5.11 0.01", "Ti 5.68 3.51 -0.88", "Ti -1.90 3.51 -0.88"]}}, "orbital_levels_from_the_vacuum_eV": {"about": "A thin slab's edges differ from a thick crystal's, and may be those of either face. An empty level within 1.2 eV of the vacuum is left out.", "r²SCAN+rVV10": {"clean_slab_over_the_whole_zone": {"highest_filled": -7.73, "lowest_empty": -4.96}, "free_adsorbate": {"highest_filled": -6.95}, "clean_slab_on_the_mesh": {"highest_filled": -7.85, "lowest_empty": -4.96}, "with_the_adsorbate_on_the_mesh": {"highest_filled": -7.54, "lowest_empty": -4.67, "shares_of_those_on_the_adsorbate": [0.63, 0.0]}}, "HSE06": {"clean_slab_over_the_whole_zone": {"highest_filled": -8.46, "lowest_empty": -4.55}, "free_adsorbate": {"highest_filled": -7.51}, "clean_slab_on_the_mesh": {"highest_filled": -8.58, "lowest_empty": -4.55}, "with_the_adsorbate_on_the_mesh": {"highest_filled": -8.1, "lowest_empty": -4.26, "shares_of_those_on_the_adsorbate": [0.72, 0.0]}}}, "runs_below": "They are those on the slab with its adsorbate, and any that ran out of memory. The references' had like inputs, and are left out with their warnings. The first steps were stopped after six on purpose, which the DFT code can call a failure.", "run_times": ["search for poses with the learned potential PET-MAD-S 1.6.0 and D3 (150 atoms): 1,801 s on 16 vCPUs (AMD EPYC).", "r²SCAN+rVV10 first steps from several poses in the DFT code, 3 runs (150 atoms): 236 to 547 s each on 8 vCPUs (AMD EPYC).", "r²SCAN+rVV10 relaxation, 3 runs (150 atoms): 198 to 244 s each on 8 vCPUs (AMD EPYC).", "r²SCAN+rVV10 forces at displaced structures, for vibrations, in the DFT code (150 atoms): 1,818 s on 8 vCPUs (AMD EPYC).", "r²SCAN+rVV10 single point, 2 runs (150 atoms): 646 to 822 s each on 8 vCPUs (AMD EPYC, Intel Xeon).", "rev-vdW-DF2 and RPBE single points (150 atoms): 64 s on 8 vCPUs (AMD EPYC).", "HSE06 single point (150 atoms): 18 s on one H200.", "ωB97M-V single point (150 atoms): 44 s on one H200."]}